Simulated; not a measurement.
{"title": "2 As (top layer) → As₂(g) + a dimer vacancy, at the two atoms of one dimer (bare As and bare As) on GaAs(001)-c(4×4)β, strained by −3.0% in its plane", "sort": "desorption of a group V dimer", "process": "epitaxy on GaAs from the vapour, or its doping, pretreatment or contamination", "equation": "2 As (top layer) → As₂(g) + a dimer vacancy", "surface": "GaAs(001)-c(4×4)β, strained by −3.0% in its plane: blocks of three As dimers on a whole layer of As. It is clean. The site is the two atoms of one dimer (As and As), which are bare. That dimer is the middle one of its block.", "series": [{"series": "desorption of a group V dimer, as the strain changes (reaction: 2 As (top layer) → As₂(g) + a dimer vacancy; crystal: GaAs; face: (001)-c(4×4)β; cover of the other sites: none; at the two atoms of one dimer (bare As and bare As))", "what_changes": "the strain", "here": "strained by −3.0% in its plane"}, {"series": "desorption of a group V dimer, as the face changes (reaction: 2 As (top layer) → As₂(g) + a dimer vacancy; crystal: GaAs; cover of the other sites: none; strain: strained by −3.0% in its plane; at the two atoms of one dimer (bare As and bare As))", "what_changes": "the face", "here": "(001)-c(4×4)β"}], "method": {"slab": "The slab has 8 atomic layers, and was built, before its strain, at the bulk's r²SCAN+rVV10 lattice constants. Its lowest two layers are held, as is the underside's ending of H on three dangling bonds in four. The top's reconstruction and cover were chosen, and weren't tested against others. For this record DFT relaxed all but the 28 held atoms of the slab's 74 (Ga₂₄As₃₈H₁₂), in a periodic cell of 10.96 by 10.96 Å at 90° (1.20 nm²) that is 25 Å high.", "dft": "Plane-wave PAW DFT in our DFT code, with a cutoff of 510 eV (around which the plane waves fade out), a 2×2 mesh of k-points shifted from Γ by 0.5 and 0.5 of a step, Gaussian smearing of 0.02 eV and a dipole correction. Each gas is one molecule in a box, at the same cutoff. Structures were converged on r²SCAN+rVV10's own forces, to 0.03 eV/Å unless a doubt says otherwise, by our optimiser, in which a learned potential only chooses the next point. Each energy is then a single point with a search for lower electronic states, magnetic ones included. The values in HSE06-D3(BJ), rev-vdW-DF2 and RPBE are such single points on r²SCAN+rVV10's structures, and not those methods' own minima or saddles. RPBE has no dispersion term, so can put a state that dispersion binds, as it does a large adsorbed molecule, far too high.", "search": "Paths were searched with the potential PET-MAD (PET-MAD-S 1.6, learned from r²SCAN without spin), with D3(BJ) added. From 1 choice of reacting atoms it relaxed 240 poses with the bonds half made, tried to climb from 1 of them to saddles, and drove the bonds from 78 other starts, and found 0 paths. A path, or another reaction altogether, may exist.", "zero_point_terms": "They are harmonic, from the vibrations of 16 atoms at and around the reacting bonds, with all the others held. Each is for r²SCAN+rVV10's own states, and needn't suit a method whose value is between others.", "warnings": "The optimiser's points go through the program's interface for dynamics, which can warn of a trajectory's energy whenever the search jumps to an unrelated structure. A real change of electronic state at a given structure shows against its single point, and is then listed as a doubt."}, "known_errors": ["This sort of step hasn't been checked against measurements. Where 17 of our saddles' energies from the gas were set against experiments, mostly for small molecules on silicon and metals, r²SCAN+rVV10 was off by 0.38 eV on average (70% of their mean size), and too low in 16. On the same structures the error was 0.30 eV (55%) in rev-vdW-DF2, 0.28 eV (51%) in RPBE.", "In 94 random steps of this kind, a second search with two to four times the tries found a path more than 0.1 eV lower, or one with no barrier, in 6, where barriers averaged 1.0 eV. Six slower ones hadn't ended, and neither search can find a mechanism that wasn't among its routes.", "On our structures, mostly of non-metals, VASP's single points repeated 133 of r²SCAN+rVV10's barriers to 0.008 eV on average (1% of their mean size), and 159 reaction energies to 0.012 eV (1%). A finer k-mesh moved such values by under 0.01 eV on average (under 1%), and by 0.17 eV at most.", "Energies are electronic ones, extrapolated to no smearing, with no zero-point, thermal or entropy terms and no spin–orbit coupling. They hold for this slab and coverage, and the slab's size wasn't varied for this case."], "doubts": ["The two atoms are the first to leave a perfect layer, and leave a vacancy in it. So these values needn't be those that are measured as a whole layer desorbs."], "reacting_bonds": {"where_the_product's_search_began": "the two atoms leave together", "bonds_to_break": ["As4–As10", "As4–As11", "As6–As14", "As6–As12"]}, "outcome": "No path for this step was found, so the barrier is unknown. One search ended thus: “The search with the potential found no path.” The product is the lowest that a separate search with the potential found, relaxed by DFT.", "values": [{"quantity": "barrier", "definition": "No path was found.", "eV": null}, {"quantity": "reaction energy", "definition": "The energy of the products apart less that of the surface before the step. It's negative where the step releases energy. The surface after is the lowest of 6 relaxed forms.", "eV": {"r²SCAN+rVV10": 4.9, "HSE06-D3(BJ)": 5.52, "rev-vdW-DF2": 4.45, "RPBE": 3.78}, "agreement": "The slab's 3 methods with dispersion agree on the sign, and span 1.07 eV, or 22% of r²SCAN+rVV10's value. RPBE, without dispersion, has the same sign as r²SCAN+rVV10.", "zero_point_term_to_add_eV": {"r²SCAN+rVV10": -0.06}}], "states": {"about": "All of these are r²SCAN+rVV10's, unless a key names another method. An atom's number is its place in the cell, and a bonded neighbour is any atom within about 1.3 times the sum of the covalent radii, which at a saddle can be a mere contact. Energies count from the surface before the step, with any arriving gas far away. Bader's charges are left out where their basins were doubtful, and on a slab with covalent bonds between like atoms, where their signs can mislead. Löwdin's are on another scale, and are too positive by the electrons that their orbitals miss, as their mean shows. A slab's gap and edges are those of the whole thin slab at its k-points, surface states and underside included, so they aren't the material's own. Those points omit Γ, so they can overstate even the slab's gap, and serve only to compare states. Where a molecule has no bound empty level, its LUMO is a state of its box. The dipole is the whole cell's, and is positive where its positive end is on top.", "in_order": [{"state": "the surface before the step", "is": "a minimum", "energy_eV": 0.0, "lengths_Å": {"As4–As10": 2.47, "As4–As11": 2.47, "As6–As14": 2.47, "As6–As12": 2.47}, "bonded_neighbours_Å": {"As4": "As10 2.47, As11 2.47, As6 2.58", "As6": "As12 2.47, As14 2.47, As4 2.58", "As10": "Ga20 2.40, Ga18 2.54, As2 2.46, As4 2.47", "As11": "Ga22 2.40, Ga19 2.54, As5 2.46, As4 2.47", "As12": "Ga20 2.40, Ga21 2.54, As3 2.46, As6 2.47", "As14": "Ga22 2.40, Ga16 2.54, As1 2.46, As6 2.47"}, "loewdin_charges_e": {"As4": 0.08, "As6": 0.08, "As10": 0.11, "As11": 0.11, "As12": 0.11, "As14": 0.11, "mean of all atoms": 0.03}, "gap_eV": {"r²SCAN+rVV10": 1.25, "HSE06-D3(BJ)": 1.68}, "band_edges_from_the_vacuum_eV": {"r²SCAN+rVV10": {"highest_filled": -5.2, "lowest_empty": -3.95}, "HSE06-D3(BJ)": {"highest_filled": -5.41, "lowest_empty": -3.73}}, "dipole_e_Å": -0.4}, {"state": "the surface after the step", "is": "a minimum", "bonded_neighbours_Å": {"As10": "As2 2.32, Ga18 2.49, Ga20 2.55", "As11": "As5 2.32, Ga19 2.49, Ga22 2.55", "As12": "Ga20 2.42, Ga21 2.45, As3 2.47", "As14": "Ga22 2.42, Ga16 2.45, As1 2.47"}, "loewdin_charges_e": {"As10": -0.02, "As11": -0.02, "As12": -0.08, "As14": -0.08, "mean of all atoms": 0.03}, "gap_eV": {"r²SCAN+rVV10": 0.27, "HSE06-D3(BJ)": 0.56}, "band_edges_from_the_vacuum_eV": {"r²SCAN+rVV10": {"highest_filled": -5.12, "lowest_empty": -4.85}, "HSE06-D3(BJ)": {"highest_filled": -5.25, "lowest_empty": -4.68}}, "dipole_e_Å": -0.36}, {"state": "the leaving gas", "is": "a molecule of As₂", "bonded_neighbours_Å": {"As4": "As6 2.09", "As6": "As4 2.09"}, "loewdin_charges_e": {"As4": 0.06, "As6": 0.06, "mean of all atoms": 0.06}, "homo_lumo_gap_eV": {"r²SCAN+rVV10": 3.47, "HSE06-D3(BJ)": 4.03}}]}, "structures": {"about": "Positions in Å of the reacting groups and the atoms that hold them, with the vacuum along +z. The slab is periodic in its plane, so two bonded atoms may be printed a cell apart. The minima and saddles are r²SCAN+rVV10's.", "the surface before the step": "As1 5.17 10.48 17.05; As2 8.65 3.34 17.06; As3 10.48 5.17 17.05; As4 5.99 5.99 16.99; As5 3.34 8.65 17.06; As6 7.81 7.81 17.01; As10 6.97 4.26 15.52; As11 4.26 6.97 15.52; As12 9.54 6.85 15.52; As14 6.85 9.54 15.52; Ga16 8.37 11.21 14.36; Ga18 5.43 2.59 14.36; Ga19 2.60 5.43 14.36; Ga20 8.27 5.54 13.96; Ga21 11.21 8.37 14.36; Ga22 5.54 8.27 13.96", "the surface after the step": "As1 5.05 10.53 16.90; As2 8.83 3.35 16.20; As3 10.53 5.05 16.90; As5 3.35 8.83 16.20; As10 6.78 4.31 15.70; As11 4.31 6.78 15.70; As12 9.46 7.02 15.87; As14 7.02 9.46 15.87; Ga16 8.12 11.01 14.33; Ga18 5.53 2.64 14.33; Ga19 2.64 5.53 14.33; Ga20 8.33 5.67 14.19; Ga21 11.01 8.12 14.33; Ga22 5.67 8.33 14.19"}, "run_times": ["relaxations with the learned potential PET-MAD and D3(BJ) (74 atoms): 17 s on 8 vCPUs (Intel Xeon).", "search for the step's paths with the learned potential PET-MAD and D3(BJ), 2 runs (74 atoms): 1,627 to 2,792 s each on 16 vCPUs (AMD EPYC, Intel Xeon).", "search for the lowest product with the learned potential PET-MAD and D3(BJ) (74 atoms): 50 s on 16 vCPUs (AMD EPYC).", "r²SCAN+rVV10 relaxation in our DFT code, with the learned potential PET-MAD choosing the steps, 7 runs (72 to 74 atoms): 103 to 410 s each on 16 vCPUs (AMD EPYC, Intel Xeon).", "r²SCAN+rVV10 single point in our DFT code, with a search for lower electronic states, 7 runs (72 to 74 atoms): 136 to 586 s each on 16 vCPUs (AMD EPYC, Intel Xeon).", "r²SCAN+rVV10 relaxation of a molecule in our DFT code, with the learned potential PET-MAD choosing the steps (2 atoms): 31 s on 8 vCPUs (Intel Xeon).", "r²SCAN+rVV10 single point of a molecule in our DFT code, with a search for lower electronic states (2 atoms): 39 s on 8 vCPUs (Intel Xeon).", "rev-vdW-DF2 single point of a molecule in our DFT code, with a search for lower electronic states (2 atoms): 10 s on 8 vCPUs (AMD EPYC).", "RPBE single point of a molecule in our DFT code, with a search for lower electronic states (2 atoms): 7 s on 8 vCPUs (AMD EPYC).", "HSE06-D3(BJ) single point of a molecule in our DFT code, with a search for lower electronic states (2 atoms): 11 s on 8 vCPUs (AMD EPYC).", "rev-vdW-DF2 single point in our DFT code, with a search for lower electronic states, 2 runs (72 to 74 atoms): 126 to 157 s each on 16 vCPUs (AMD EPYC).", "RPBE single point in our DFT code, with a search for lower electronic states, 2 runs (72 to 74 atoms): 81 to 193 s each on 16 vCPUs (AMD EPYC, Intel Xeon).", "HSE06-D3(BJ) single point in our DFT code, with a search for lower electronic states, 2 runs (72 to 74 atoms): 23 to 24 s each on one H200.", "r²SCAN+rVV10 force constants by finite differences in our DFT code, 2 runs (72 to 74 atoms): 1,850 to 2,149 s each on 16 vCPUs (AMD EPYC, Intel Xeon).", "r²SCAN+rVV10 force constants by finite differences in our DFT code (2 atoms): 28 s on 8 vCPUs (AMD EPYC)."]}